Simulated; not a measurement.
{"formula": "RbKSbF5", "space_group": "Cmcm", "property": "band gap", "method": {"name": "HSE06, without phonons or spin–orbit coupling, but for the values that name the coupling", "program": "dft"}, "notes": ["HSE06's band edges were sought on its k-mesh, at points where the ground state's bands lie at or near their edges, and where its own levels pointed to a narrower gap. So a place that symmetry doesn't fix is usually taken from those bands, and is only rough.", "The change that spin–orbit coupling makes to the gap is from HSE06 made self-consistent with it.", "Coordinates of k are in the reciprocal axes of the conventional cell."], "caution": "The crystal's structure or ground state is in some doubt; see the notes after the results.", "values": {"band_gap_eV": 6.08, "gap_type": "indirect", "valence_top_at": "near k = (0.33, 0, 0)", "conduction_bottom_at": "near k = (0, 1, 0.14)", "least_direct_gap_eV": 6.21, "least_direct_gap_at": "near k = (0, 1, 0.14)", "band_gap_with_spin_orbit_eV": 6.04, "least_direct_gap_with_spin_orbit_eV": 6.18}, "structure": {"cell": {"a": 6.235, "b": 13.237, "c": 6.587}, "sites": [["Rb", "4c", 0, 0.2412, 0.25], ["K", "4c", 0, 0.5584, 0.25], ["Sb", "4c", 0, 0.9166, 0.25], ["F", "4c", 0, 0.768, 0.25], ["F", "16h", 0.2387, 0.1131, 0.5355]], "relaxed_in": "r²SCAN+rVV10", "starting_structure": "a calculated one, made by putting other elements into a structure from the Materials Project or the Crystallography Open Database and relaxing it with the learned potential PET-OMat"}, "ground_state": {"method": "r²SCAN+rVV10", "program": "dft", "energy_above_hull_meV_per_atom": 0, "band_gap_eV": 5.25, "band_gap_with_spin_orbit_eV": 5.22, "magnetic_order": "none"}, "notes_on_the_results": {"notes": ["The remaining notes are on the crystal's structure and ground state.", "The crystal's strongest bonds, judged by their lengths, formed layers before its relaxation, and now form a three-dimensional network."], "on_the_method": {"known_error": "In our tests on 19 halides to which it gave over 6 eV, HSE06 was 2 eV narrower than the measured gap on average."}}, "run_times": {"this_property": ["HSE06 single point with band energies, 2 runs (16 atoms, 3×3×3 k-mesh): 19 s (bands at 2 k-points) and 23 s (bands at 7 k-points) on 16 vCPUs (Intel Xeon).", "HSE06+SOC single point with band energies (16 atoms, 3×3×3 k-mesh, bands at 2 k-points): 45 s on 32 vCPUs (Intel Xeon).", "Together these used 35 vCPU-minutes."]}}